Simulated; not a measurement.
{"formula": "Fr2TmAgCl6", "space_group": "Fm-3m", "property": "relaxed structure and formation energy", "method": {"name": "r²SCAN+rVV10", "program": "our DFT code", "known_error": "On compounds with a large volume per atom in our tests, it missed measured formation enthalpies by 0.06 eV per atom and volumes by 1.7% on average."}, "notes": ["DFT took every step of the relaxation. No distortion of lower symmetry was looked for, except any that an order of spins or orbitals brings, so the crystal may be unstable against one.", "The values with spin–orbit coupling rest on a further run, with no atom moved. All the others leave it out.", "The hull is built from a list of measured and predicted phases of these elements, in the same method. Most of those were relaxed by a learned potential and then loosely by DFT, which in a few left the potential's cell as it was.", "Our list of phases has no other structure of this formula, so none was compared.", "Nearly all the compounds of Fr from which the hull is built are copies of like elements' compounds, so a missing competing phase is likelier than usual.", "Tm is calculated as trivalent, with its 4f electrons held in the core, so their moment and levels are left out. Its PAW file is pslibrary's, regenerated with an added f projector that was set by agreement with VASP.", "Holding 4f in the core leaves false steps in formation energy from one lanthanide to the next. The energy above the hull mostly cancels these steps. A frozen 4f shell overstates the lanthanides' contraction. In our r²SCAN tests against measured cells, insulators' volumes were typically 2% too large with Pr or Nd and 1 to 2% too small with Dy to Tm, against 0.5% too large with Y, La or Lu. Tm's empty 4f level may really lie below the conduction band, and narrow the gap.", "Francium has no stable isotope, so this crystal is radioactive.", "r²SCAN+rVV10 puts Cu's and Ag's filled d levels too high, so such a compound's gap is typically 1 to 2 eV too narrow, and can close.", "Its values with spin–orbit coupling are our DFT code's without it, plus the changes that VASP finds in r²SCAN, since our DFT code can't add it with our PAW files that hold 4f electrons in the core."], "values": {"formation_energy_eV_per_atom": -2.223, "energy_above_hull_meV_per_atom": 0, "band_gap_eV": 4.25, "gap_is_direct": false, "least_direct_gap_eV": 4.7, "density_g_per_cm3": 5.21, "volume_Å3_per_atom": 29.83, "magnetic_order_without_4f_moments": "none", "formation_energy_with_spin_orbit_eV_per_atom": -2.217, "band_gap_with_spin_orbit_eV": 4.2, "least_direct_gap_with_spin_orbit_eV": 4.65, "dimensions_of_bonding": 3, "is_polar": false, "nearest_neighbours_Å": {"Tm–Cl": 2.58, "Ag–Cl": 2.72, "Fr–Cl": 3.75}, "neighbours": {"Fr": "12 Cl at 3.75 Å [FrCl₁₂ cuboctahedron]", "Ag": "6 Cl at 2.72 Å [AgCl₆ octahedron]", "Tm": "6 Cl at 2.58 Å [TmCl₆ octahedron]", "Cl": "1 Tm at 2.58 Å, 1 Ag at 2.72 Å and 4 Fr at 3.75 Å"}, "lowest_mixture_of_other_formulas": [{"formula": "Fr2TmCl5", "space_group": "Pnma", "share_of_atoms": 0.8, "formation_energy_eV_per_atom": -2.582, "structure_is_by_analogy": true}, {"formula": "AgCl", "space_group": "Fm-3m", "share_of_atoms": 0.2, "formation_energy_eV_per_atom": -0.673, "structure_is_from": "the Materials Project"}], "energy_above_that_mixture_meV_per_atom": -22}, "structure": {"cell": {"a": 10.606}, "sites": [["Fr", "8c", 0.25, 0.25, 0.25], ["Ag", "4a", 0, 0, 0], ["Tm", "4b", 0.5, 0.5, 0.5], ["Cl", "24e", 0.2565, 0, 0]], "relaxed_in": "r²SCAN+rVV10", "before_relaxation": {"source": "a guess, made by putting other elements into another crystal's structure, with its cell estimated from like compounds, by learned potentials and a fit to DFT's volumes", "space_group": "Fm-3m", "cell": {"a": 10.791}, "sites": [["Fr", "8c", 0.25, 0.25, 0.25], ["Ag", "4a", 0, 0, 0], ["Tm", "4b", 0.5, 0.5, 0.5], ["Cl", "24e", 0.2581, 0, 0]]}}, "notes_on_the_results": {"notes": ["Through its 6 Cl, Ag shares corners with 6 Tm. Through its 6 Cl, Tm shares corners with 6 Ag. That count leaves out Fr.", "The formation energy is relative to bcc Fr (a calculated form, as the solid has never been made), fcc Ag, hcp Tm (taken without spin, though weak 5d moments would lower that metal by about 25 meV per atom in r²SCAN with 4f frozen) and Cl₂ molecules.", "The relaxed crystal is itself among the listed phases, one built by analogy with a form of Cs₂AgLuCl₆.", "No moments survive from a start with parallel spins.", "The band gap is indirect, from L to Γ. The least direct gap lies at Γ.", "In VASP's r²SCAN, the gap with spin–orbit coupling is 4.25 eV, against 4.30 eV without it."]}, "run_times": {"relaxation_and_ground_state": ["Our DFT code, r²SCAN+rVV10 single point, 2 runs (10 atoms): 18 s (5×5×5 k-mesh) and 37 s (3×3×3 k-mesh, spin-polarised) on 4 vCPUs (Intel Xeon).", "Our DFT code, r²SCAN+rVV10 relaxation (10 atoms, 3×3×3 k-mesh, 5 steps): 59 s on 4 vCPUs (Intel Xeon).", "Our DFT code, r²SCAN+rVV10 single point with band energies, 2 runs (10 atoms, 3×3×3 k-mesh): 18 s (bands at 5 k-points) and 24 s (bands at 21 k-points) on 4 vCPUs (Intel Xeon)."]}}